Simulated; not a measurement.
{"formula": "SrIr4In8", "space_group": "I4/mmm", "property": "plasma frequency and Fermi velocity", "method": {"name": "r²SCAN", "program": "The DFT code and BoltzTraP2 26.3.1", "known_error": "In our tests on 28 metals, its plasma frequencies missed the measured ones by 13% in the median and were mostly too high, most of all in the magnets Fe and FeSn, at 1.7 and 2.6 times the measured."}, "notes": ["BoltzTraP2 interpolated the bands from 3534 irreducible k-points. The sums over the Fermi surface are at 300 K, without spin–orbit coupling. The plasma frequency is Drude's, unscreened. All electrons are taken to have one mean free path λ, which isn't calculated. Correlations that make electrons heavier are left out."], "values": {"plasma_frequency_eV": 4.11, "rms_fermi_velocity_1e5_m_per_s": 4.81, "resistivity_times_mean_free_path_1e-16_ohm_m2": 16.2, "lowest_plasma_frequency_eV": 3.31, "highest_plasma_frequency_eV": 4.46, "resistivity_times_mean_free_path_along_best_axis_1e-16_ohm_m2": 14.2, "resistivity_times_mean_free_path_along_worst_axis_1e-16_ohm_m2": 22.6}, "structure": {"cell": {"a": 9.467, "c": 5.834}, "sites": [["Sr", "2a", 0, 0, 0], ["Ir", "8f", 0.25, 0.25, 0.25], ["In", "8i", 0.3371, 0, 0], ["In", "8j", 0.2764, 0.5, 0]], "relaxed_in": "r²SCAN", "starting_structure": "a calculated one from the Alexandria database"}, "ground_state": {"method": "r²SCAN", "program": "dft", "energy_above_hull_meV_per_atom": 84, "magnetic_order": "none"}, "notes_on_the_results": {"notes": ["The plasma frequency is 4.46 eV in the ab plane and 3.31 along c, with a root mean square of 4.11. On their own k-mesh, these sums have 0.56 states per eV and atom at the Fermi level.", "The resistivity times λ is 14.2 × 10⁻¹⁶ Ω m² in the ab plane and 22.6 along c, with a harmonic mean of 16.2."]}, "run_times": {"this_property": ["r²SCAN single point with band energies (13 atoms, 180 k-points, bands at 42 k-points): 27 s on 4 vCPUs (Intel Xeon).", "r²SCAN single point with band energies, 12 runs (13 atoms, 180 k-points): from 8 s (bands at 94 k-points) to 69 s (bands at 1,178 k-points) on 16 vCPUs, summing to 6.3 min.", "BoltzTraP2, band interpolation and Boltzmann transport, 5 runs (13 atoms, 5 bands): from 3 s (42 irreducible k-points) to 14 s (1,292 irreducible k-points) on 4 vCPUs (AMD EPYC), summing to 31 s.", "BoltzTraP2, band interpolation and Boltzmann transport (13 atoms, 5 bands, 3,534 irreducible k-points): 61 s on 32 vCPUs (AMD EPYC).", "Together these used 2.3 vCPU-hours."]}}